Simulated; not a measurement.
{"material": "amorphous SiO₂/largely crystalline HfO₂ with an oxide layer of 75% Bi and 25% La", "family": "dipole layers between amorphous silica and largely crystalline hafnia", "design": {"dopant": "La", "codopant": "Bi", "share": 75}, "added_cations_1e14_per_cm2": {"Bi": 5.44, "La": 1.81}, "method": "Learned potentials made this structure. NEP89 quenched the two films, and PET-MAD relaxed them, and then, with every mass set to 25 u, melted the middle of the stack at 5000 K, held it at 3200 K for 4.5 ps, cooled it to 1400 K in 9 ps and then to 100 K, and relaxed it. r²SCAN at 500 eV (PAW, Γ point, dipole correction) then relaxed it for up to 12 steps, towards 0.12 eV/Å. Atoms tagged 0 stayed where the potentials put them, and those tagged 2 moved as one body. The undoped stacks' and crystalline oxides' values were calculated beforehand in the DFT code, with the same PAW files. A threshold shift is the vacuum step of a blank, which is the same stack with a layer of HfO₂, less this stack's.", "check_against_measurements": "This method missed its check: for six elements, differences between mean shifts were 0.32 V off, where 0.25 was allowed and predicting no change gives 0.44. That supports a large change's direction, and not its size. The other quantities are unchecked. No measured shift was compared for Bi.", "limits": "There is no silicon channel, gate metal or fixed charge, and the layer was put at the interface by hand. The potentials have no explicit long-range electrostatics. PET-MAD's energies favour large dipoles more than r²SCAN's do, so it probably exaggerates differences between layers. The slab's free faces can set its gap. The melt's height is fixed by an assumed volume for each oxide, which the added thickness mostly repeats.", "note": "This is one small glass. Its step scatters from glass to glass by 0.6 to 1.2 V, depending on the layer, so only the mean of many is a prediction. A state's shares are as the DFT code divides it among the atoms, and another division would give other shares.", "zero_of_the_shifts": "The blank only adds HfO₂ to HfO₂, which should shift nothing, yet its vacuum step lies 0.26 ± 0.05 V from that of the stack with no layer, for an unknown cause. So the zero of these shifts is unsure by about that much, and those from the blank were mostly more negative than the measured ones.", "threshold_shift_of_all_cells_V": {"mean": -0.705, "standard_error": 0.06, "cells": 126, "mean_from_the_stack_with_no_layer": -0.448}, "r2SCAN": {"vacuum_step_hafnia_less_silica_eV": -1.782, "slab_gap_eV": 2.945, "highest_filled_state_shares": {"O": 0.79, "Si": 0.02, "Hf": 0.0, "La": 0.02, "Bi": 0.17}, "lowest_empty_state_shares": {"O": 0.39, "Si": 0.0, "Hf": 0.04, "La": 0.0, "Bi": 0.56}, "threshold_shift_V": 0.223, "largest_force_left_eV_per_angstrom": 0.097, "dopants": {"Bi": {"effective_coordination_number": 3.57, "oxygen_bond_angstrom": 2.173, "share_of_its_oxygens_on_Si": 0.29, "share_of_its_oxygens_on_Hf": 0.53}, "La": {"effective_coordination_number": 5.76, "oxygen_bond_angstrom": 2.461, "share_of_its_oxygens_on_Si": 0.0, "share_of_its_oxygens_on_Hf": 0.77}}, "Si_O_Si_bridges": 45, "oxygens_on_one_Si": 6, "O_O_bonds": 0}, "structure_from_the_learned_potentials": {"cell_angstrom": [10.5, 10.5, 30.0], "elements": "O O Si O O O O Si Si O O Si O O O Si O O Si Si Si O O Si O O O Si O O Si Si O O O O O Si Si O O O Si Si O O Si O O Si O O O O O O O O O Si O Si Si O O O O Si Si O O Si O Hf O Hf O Hf Hf O O Hf Hf O O O O Hf O O O O O O O Hf O Hf O Hf O Hf O O Hf O O Hf O O O Hf O Hf O O O O O Hf O O O Hf O O O O Hf Hf O Hf Hf Hf O O O Hf O O O O O Hf La Bi Bi O La O O Bi O O Bi Bi O O O O O Bi O O", "tags": "01110100010100111001001000001100110001001010111011101010000110101111011111221112112122221122211211111212211122222222111112111212122112122221122211111111111111111111", "positions_angstrom": [[2.293, 9.936, 7.399], [7.999, 0.626, 10.053], [5.077, 7.644, 12.468], [2.713, 5.75, 10.746], [10.026, 10.475, 7.604], [9.242, 7.226, 12.983], [7.614, 9.796, 6.295], [3.198, 8.731, 6.805], [0.568, 2.601, 8.872], [4.035, 1.26, 12.769], [9.346, 1.275, 5.507], [4.319, 10.498, 11.792], [1.461, 1.271, 8.88], [9.196, 4.045, 5.639], [5.734, 3.337, 12.766], [6.24, 6.393, 10.016], [9.866, 5.473, 14.962], [6.15, 9.936, 8.451], [1.002, 10.329, 8.299], [6.74, 4.1, 11.756], [3.392, 6.002, 7.681], [3.493, 7.612, 7.958], [7.663, 5.125, 12.649], [0.441, 7.893, 6.004], [5.853, 1.203, 6.489], [0.282, 7.858, 7.646], [1.754, 5.787, 7.748], [6.083, 5.442, 6.946], [7.723, 6.814, 10.643], [5.588, 0.334, 10.892], [0.398, 6.431, 8.456], [9.341, 2.633, 6.428], [5.889, 4.945, 10.677], [3.567, 3.378, 11.251], [2.081, 8.043, 5.733], [0.166, 2.857, 7.33], [4.703, 9.292, 6.323], [2.988, 4.321, 10.032], [6.062, 10.117, 6.835], [10.09, 9.16, 5.423], [3.564, 3.32, 14.177], [6.029, 2.026, 8.95], [10.437, 6.396, 13.764], [9.2, 10.286, 6.199], [0.867, 9.42, 9.645], [1.582, 3.714, 9.499], [1.584, 9.552, 11.086], [9.614, 5.577, 7.861], [9.04, 1.526, 12.376], [4.162, 2.887, 12.715], [9.857, 2.454, 9.902], [6.267, 6.156, 8.389], [0.947, 7.35, 14.676], [4.55, 5.86, 6.48], [3.075, 10.141, 10.844], [10.116, 6.56, 5.493], [7.469, 5.895, 6.173], [5.995, 3.833, 6.95], [8.076, 2.392, 7.408], [6.454, 0.577, 9.584], [4.658, 9.232, 12.739], [9.087, 5.544, 6.284], [8.697, 1.875, 10.863], [3.85, 4.76, 8.651], [0.849, 10.477, 12.147], [1.712, 8.035, 11.703], [5.204, 7.414, 10.79], [1.416, 6.51, 11.282], [6.465, 2.39, 7.432], [7.637, 3.092, 10.93], [0.35, 6.516, 10.042], [7.86, 6.714, 12.282], [9.861, 4.625, 20.888], [7.98, 0.703, 20.341], [4.632, 0.547, 22.567], [8.124, 1.809, 24.146], [1.108, 10.068, 18.678], [0.958, 5.981, 20.479], [2.938, 3.46, 19.136], [6.37, 2.96, 24.575], [4.666, 4.673, 18.911], [6.28, 8.553, 19.304], [9.87, 4.394, 23.044], [2.879, 2.086, 20.757], [4.631, 5.797, 22.562], [9.877, 0.518, 24.52], [1.121, 0.552, 22.563], [4.626, 7.056, 24.143], [4.511, 2.103, 18.836], [4.163, 6.76, 13.393], [9.88, 8.21, 24.573], [8.127, 8.525, 22.76], [4.629, 8.524, 22.755], [10.09, 9.882, 20.909], [6.348, 4.599, 20.842], [4.625, 1.809, 24.146], [6.334, 9.902, 20.923], [4.761, 5.965, 20.452], [1.218, 10.142, 15.024], [6.3, 3.239, 19.019], [6.506, 8.823, 17.15], [1.122, 1.81, 24.145], [9.86, 2.881, 17.083], [1.121, 3.276, 22.754], [1.123, 7.06, 24.14], [2.859, 9.972, 20.716], [9.659, 7.089, 20.357], [9.99, 3.343, 18.984], [6.381, 0.519, 24.518], [4.624, 3.271, 22.751], [2.873, 5.767, 24.506], [9.877, 9.646, 23.047], [8.12, 5.802, 22.563], [2.872, 4.39, 23.041], [8.121, 3.275, 22.756], [1.116, 5.8, 22.56], [6.336, 1.968, 20.719], [4.824, 10.01, 18.904], [8.203, 9.48, 19.181], [10.117, 8.709, 19.234], [2.862, 4.987, 20.804], [2.874, 8.207, 24.572], [9.756, 7.734, 17.342], [4.589, 0.836, 20.478], [10.388, 1.791, 14.702], [6.375, 5.767, 24.519], [3.345, 10.214, 16.798], [6.374, 8.209, 24.577], [2.976, 8.991, 18.497], [6.38, 9.642, 23.049], [8.132, 0.552, 22.565], [1.209, 0.804, 20.412], [8.033, 5.817, 20.377], [6.373, 4.394, 23.046], [7.383, 1.534, 18.538], [9.872, 2.961, 24.573], [2.874, 0.518, 24.514], [8.126, 7.057, 24.147], [2.873, 2.958, 24.571], [4.354, 7.547, 19.266], [9.734, 1.815, 20.273], [1.126, 8.526, 22.749], [9.871, 5.768, 24.515], [2.877, 9.642, 23.046], [1.472, 1.473, 16.41], [2.8, 8.8, 14.989], [7.748, 7.259, 16.619], [7.36, 6.786, 18.598], [5.887, 0.69, 16.787], [0.784, 5.724, 12.556], [6.678, 7.588, 12.948], [0.793, 6.323, 16.615], [1.061, 4.725, 18.912], [8.139, 4.268, 18.961], [8.652, 2.84, 15.255], [9.884, 10.496, 13.628], [7.646, 1.044, 15.484], [5.933, 3.224, 16.817], [2.458, 7.752, 16.901], [6.445, 7.146, 20.81], [2.884, 3.494, 17.01], [4.402, 4.379, 15.852], [1.313, 2.171, 18.818], [1.484, 7.604, 19.427]]}, "structure_after_r2SCAN": {"cell_angstrom": [10.5, 10.5, 30.0], "elements": "O O Si O O O O Si Si O O Si O O O Si O O Si Si Si O O Si O O O Si O O Si Si O O O O O Si Si O O O Si Si O O Si O O Si O O O O O O O O O Si O Si Si O O O O Si Si O O Si O Hf O Hf O Hf Hf O O Hf Hf O O O O Hf O O O O O O O Hf O Hf O Hf O Hf O O Hf O O Hf O O O Hf O Hf O O O O O Hf O O O Hf O O O O Hf Hf O Hf Hf Hf O O O Hf O O O O O Hf La Bi Bi O La O O Bi O O Bi Bi O O O O O Bi O O", "tags": "01110100010100111001001000001100110001001010111011101010000110101111011111221112112122221122211211111212211122222222111112111212122112122221122211111111111111111111", "positions_angstrom": [[2.293, 9.936, 7.399], [8.011, 0.65, 9.974], [5.086, 7.602, 12.431], [2.768, 5.68, 10.759], [10.026, 10.475, 7.604], [9.236, 7.221, 12.768], [7.614, 9.796, 6.295], [3.198, 8.731, 6.805], [0.568, 2.601, 8.872], [4.034, 1.194, 12.745], [9.346, 1.275, 5.507], [4.338, 10.448, 11.739], [1.461, 1.271, 8.88], [9.196, 4.045, 5.639], [5.738, 3.244, 12.652], [6.184, 6.39, 9.987], [9.868, 5.558, 14.809], [6.15, 9.936, 8.451], [1.002, 10.329, 8.299], [6.697, 4.086, 11.657], [3.392, 6.002, 7.681], [3.493, 7.612, 7.958], [7.611, 5.106, 12.571], [0.441, 7.893, 6.004], [5.853, 1.203, 6.489], [0.282, 7.858, 7.646], [1.754, 5.787, 7.748], [6.083, 5.442, 6.946], [7.679, 6.787, 10.56], [5.622, 0.327, 10.888], [0.398, 6.431, 8.456], [9.341, 2.633, 6.428], [5.79, 4.962, 10.662], [3.592, 3.238, 11.099], [2.081, 8.043, 5.733], [0.166, 2.857, 7.33], [4.703, 9.292, 6.323], [2.992, 4.277, 9.988], [6.062, 10.117, 6.835], [10.09, 9.16, 5.423], [3.49, 3.362, 13.953], [6.029, 2.026, 8.95], [10.419, 6.437, 13.584], [9.2, 10.286, 6.199], [0.845, 9.431, 9.651], [1.565, 3.731, 9.473], [1.588, 9.52, 11.078], [9.614, 5.577, 7.861], [8.876, 1.602, 12.299], [4.155, 2.818, 12.575], [9.875, 2.475, 9.906], [6.267, 6.156, 8.389], [0.862, 7.531, 14.354], [4.55, 5.86, 6.48], [3.077, 10.124, 10.808], [10.116, 6.56, 5.493], [7.469, 5.895, 6.173], [5.995, 3.833, 6.95], [8.076, 2.392, 7.408], [6.457, 0.578, 9.562], [4.685, 9.185, 12.678], [9.087, 5.544, 6.284], [8.646, 1.931, 10.771], [3.85, 4.76, 8.651], [0.879, 10.356, 12.233], [1.805, 7.988, 11.632], [5.17, 7.423, 10.756], [1.471, 6.467, 11.238], [6.465, 2.39, 7.432], [7.622, 3.182, 10.749], [0.376, 6.501, 10.034], [7.835, 6.688, 12.178], [9.751, 4.991, 20.354], [7.885, 1.05, 19.779], [4.539, 0.923, 22.004], [8.031, 2.184, 23.583], [1.045, 10.426, 18.161], [0.838, 6.343, 19.944], [2.855, 3.84, 18.628], [6.277, 3.336, 24.012], [4.595, 5.051, 18.347], [6.201, 8.9, 18.748], [9.777, 4.77, 22.48], [2.796, 2.431, 20.241], [4.539, 6.172, 21.998], [9.784, 0.894, 23.957], [1.028, 0.928, 21.999], [4.533, 7.432, 23.58], [4.403, 2.48, 18.295], [4.24, 6.666, 13.369], [9.787, 8.585, 24.01], [8.035, 8.9, 22.196], [4.536, 8.899, 22.191], [9.996, 10.232, 20.36], [6.26, 4.962, 20.286], [4.532, 2.184, 23.583], [6.245, 10.262, 20.369], [4.686, 6.33, 19.892], [0.837, 10.231, 15.111], [6.218, 3.594, 18.441], [6.424, 9.125, 16.596], [1.029, 2.185, 23.582], [9.764, 3.113, 16.595], [1.028, 3.652, 22.19], [1.03, 7.435, 23.576], [2.787, 10.314, 20.173], [9.563, 7.45, 19.78], [9.877, 3.66, 18.452], [6.288, 0.894, 23.954], [4.531, 3.646, 22.188], [2.781, 6.143, 23.942], [9.784, 10.022, 22.483], [8.027, 6.178, 21.999], [2.78, 4.765, 22.478], [8.029, 3.651, 22.192], [1.023, 6.176, 21.996], [6.249, 2.333, 20.16], [4.766, 10.379, 18.344], [8.114, 9.834, 18.624], [10.026, 9.078, 18.666], [2.776, 5.357, 20.248], [2.781, 8.582, 24.008], [9.646, 8.052, 16.85], [4.512, 1.207, 19.919], [10.402, 1.971, 14.282], [6.282, 6.143, 23.956], [3.275, 10.578, 16.264], [6.281, 8.584, 24.013], [2.918, 9.361, 17.985], [6.287, 10.018, 22.486], [8.039, 0.927, 22.001], [1.12, 1.159, 19.871], [7.94, 6.172, 19.815], [6.28, 4.769, 22.482], [7.303, 1.879, 17.993], [9.779, 3.336, 24.01], [2.781, 0.893, 23.95], [8.033, 7.432, 23.584], [2.78, 3.334, 24.008], [4.266, 7.929, 18.764], [9.641, 2.158, 19.752], [1.034, 8.902, 22.186], [9.778, 6.144, 23.952], [2.784, 10.018, 22.483], [1.447, 1.846, 15.974], [2.533, 9.165, 14.59], [7.665, 7.549, 16.068], [7.222, 7.092, 18.047], [5.845, 0.994, 16.221], [0.799, 5.662, 12.474], [6.692, 7.576, 12.893], [0.805, 6.648, 16.35], [0.921, 5.063, 18.412], [8.053, 4.62, 18.405], [8.643, 3.037, 14.729], [9.712, 10.555, 13.583], [7.73, 1.164, 15.028], [5.881, 3.541, 16.293], [2.531, 8.055, 16.436], [6.364, 7.512, 20.266], [2.728, 4.004, 16.561], [4.331, 4.743, 15.376], [1.235, 2.538, 18.317], [1.38, 7.931, 18.842]]}, "run_times": ["melt and quench of 2 cells with the learned potential PET-MAD, 64 runs (164 atoms): 2,636 to 8,797 s each on 4 vCPUs (AMD EPYC, Intel Xeon).", "r²SCAN relaxation, 127 runs (164 atoms): 116 to 1,249 s each on 16 vCPUs (AMD EPYC, Intel Xeon).", "HSE06 single point, 4 runs (164 atoms): 659 to 1,110 s each on 16 vCPUs (Intel Xeon)."]}